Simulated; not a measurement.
{"material": "amorphous Si₅₄B₃₁P₁₅ oxide", "nominal_atomic_percent": {"B": 10.62, "O": 65.75, "P": 5.14, "Si": 18.49}, "how_its_cells_were_made": "The learned potential PET-MAD-S 1.6 cooled 6 melts of about 102 atoms (starting temperature 4200 to 4500 K) at 120 K/ps, with its pressure corrected to DFT's, to 45% of their starting temperature, and then to 300 K in a few ps. VASP, in r²SCAN+rVV10 without spin, then relaxed each glass's atoms and volume at 0 K. Springs kept the hot anions from pairing. So fast a quench leaves more disorder than a real glass has, and the composition may really crystallise or unmix.", "cell": "Number 4 of 6. One cell's values scatter about the glass's.", "atoms_in_the_cell": {"B": 11, "O": 67, "P": 5, "Si": 19}, "structure": {"method": "A learned potential's quench, last relaxed in r²SCAN+rVV10 by our DFT code.", "cubic_cell_side_angstrom": 11.151, "positions_angstrom": {"B": [[5.19, 2.8, 2.82], [5.1, 5.43, 9.94], [4.86, 5.1, 3.18], [10.25, 8.75, 0.06], [10.4, 3.64, 1.39], [0.71, 9.8, 9.41], [3.29, 4.77, 7.08], [11.01, 0.53, 5.44], [2.89, 6.52, 3.04], [6.91, 2.08, 4.42], [3.3, 1.48, 10.42]], "O": [[10.36, 5.0, 1.67], [8.15, 2.47, 3.9], [4.27, 1.16, 9.52], [1.75, 10.32, 10.1], [8.87, 1.43, 7.33], [7.45, 6.71, 4.15], [10.18, 2.67, 2.31], [1.98, 5.86, 3.83], [8.95, 1.45, 10.76], [2.02, 1.03, 3.23], [6.44, 5.57, 9.99], [6.48, 5.48, 6.48], [1.99, 7.22, 8.75], [6.99, 1.02, 5.36], [7.79, 3.32, 0.93], [8.34, 6.68, 1.79], [5.86, 1.84, 3.44], [8.35, 5.69, 8.18], [6.52, 1.77, 10.54], [2.59, 4.12, 8.05], [5.44, 8.53, 8.4], [2.38, 7.7, 0.18], [0.05, 10.32, 5.48], [4.46, 4.15, 6.67], [10.41, 1.15, 4.4], [2.88, 5.96, 6.59], [2.67, 7.82, 2.77], [10.75, 3.29, 0.1], [10.83, 9.15, 10.04], [6.86, 10.19, 1.42], [8.05, 3.47, 9.57], [5.6, 4.11, 2.65], [1.26, 8.14, 6.37], [10.52, 7.5, 0.58], [4.53, 4.18, 9.84], [1.75, 9.88, 1.51], [2.7, 3.24, 4.53], [0.75, 10.04, 8.08], [0.28, 0.74, 0.38], [3.04, 0.75, 0.39], [6.36, 1.15, 7.91], [9.36, 9.59, 0.67], [9.0, 5.71, 10.65], [2.48, 2.56, 10.2], [2.14, 5.18, 10.41], [3.87, 2.56, 2.36], [9.93, 8.73, 7.18], [6.37, 3.33, 5.28], [8.39, 8.85, 3.03], [4.3, 6.54, 9.97], [7.72, 7.67, 6.59], [1.53, 3.51, 2.58], [9.2, 5.47, 5.81], [6.24, 10.49, 9.81], [6.33, 8.31, 10.83], [7.77, 10.28, 6.87], [7.91, 8.8, 9.0], [6.23, 7.8, 2.25], [0.31, 5.87, 7.15], [0.25, 4.32, 4.97], [10.33, 3.58, 7.29], [4.92, 5.34, 4.55], [8.9, 0.31, 2.49], [10.89, 1.73, 9.08], [0.22, 1.27, 6.55], [4.31, 9.22, 1.18], [3.96, 5.85, 2.49]], "P": [[2.54, 2.38, 3.15], [7.62, 7.46, 2.92], [5.6, 4.53, 5.68], [6.39, 8.98, 9.41], [7.83, 2.55, 10.84]], "Si": [[7.5, 0.72, 6.82], [9.38, 1.67, 3.28], [2.91, 3.99, 9.64], [10.36, 2.0, 7.56], [1.66, 11.04, 0.4], [7.98, 6.11, 6.66], [10.58, 1.8, 10.65], [7.93, 5.13, 9.62], [5.88, 8.94, 1.12], [0.22, 9.33, 6.74], [9.6, 6.19, 0.89], [2.8, 8.66, 1.41], [8.42, 10.08, 1.9], [1.61, 6.81, 7.22], [5.83, 0.85, 9.38], [10.59, 4.81, 6.3], [8.35, 8.9, 7.39], [2.68, 6.7, 10.12], [1.52, 4.34, 4.03]]}}, "density": {"method": "The volume that VASP's r²SCAN+rVV10 gave after the learned potential's quench.", "known_error": "It was 4% from the measured density (root mean square) in 45 oxide glasses and dense films.", "g_per_cm3": 2.25}, "thermal_conductivity": {"method": "Calculated by the harmonic theory of Allen and Feldman, in r²SCAN+rVV10 without spin, by our plane-wave PAW DFT code. That relaxed the cell's atoms again at its volume, to 0.003 eV/Å, and found its force constants by perturbation theory, at 500 eV and Γ. They were interpolated to 4×4×4 wavevectors, with the long-ranged forces of the Born charges. A mode's diffusivity sums its couplings to the others by the heat flux, and we gave that sum's delta function a Gaussian's standard deviation of 1.6 meV, which is four spacings of the lower half of the modes. The modes have Bose–Einstein statistics, and the structure is frozen at every temperature. Anharmonicity, the long free paths of sound waves, any electrons' heat and a film's interfaces are left out.", "known_error": "It usually reads low, and it failed its check on films. For about 55 bulk oxide glasses at room temperature, it gave a median 0.8 of the measured value, and 0.65 to 1.1 for eight in ten. About a quarter of those were measured as diffusivities, which we multiplied by our own heat capacities. For 19 oxide and nitride films the median was 0.8 too, but that range was 0.5 to 1.6, and it predicted the changes between one laboratory's films no better than assuming none. In–Zn and In–Ga–Zn oxides read 0.45 to 0.75, and no oxide of Hf or Zr could be checked. Other temperatures are nearly unchecked, and the cold values can be much lower still, as Si₃N₄'s was at 100 K.", "at_300_k_w_per_m_k": 0.707, "along_x_y_and_z_at_300_k_w_per_m_k": [0.674, 0.869, 0.579], "by_temperature_w_per_m_k": {"100 K": 0.365, "150 K": 0.492, "200 K": 0.584, "250 K": 0.653, "300 K": 0.707, "400 K": 0.787, "500 K": 0.84, "600 K": 0.877}}, "dielectric_response": {"method": "Perturbation theory in r²SCAN+rVV10 by our DFT code, on a shifted 2×2×2 mesh, with the ions' part from the harmonic modes at Γ. One soft mode can dominate that part in a cell.", "known_error": "These weren't themselves checked against measurements. In 356 oxide cells both constants were a median 2% above those of a method in VASP, whose static constant erred by about 25% against measured oxides. That one was 1.6 to 1.8 times too high for five of nine films with much La or Zr, and only 0.4 to 0.6 of the four highest measured constants, those of Nb₂O₅, SrTa₂O₆, LaLuO₃ and a bismuth borate.", "electronic_dielectric_constant": 2.21, "static_dielectric_constant": 4.02, "mean_born_charges_e": {"B": 2.29, "O": -1.56, "P": 3.3, "Si": 3.31}}, "run_times": ["r²SCAN+rVV10 relaxation, perturbation theory with a field and Allen–Feldman sums in our DFT code (102 atoms): 395 s on 16 vCPUs (AMD EPYC)."]}